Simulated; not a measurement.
{"material": "amorphous SiO₂/largely crystalline HfO₂ with an oxide layer of 75% C and 25% Ag", "family": "dipole layers between amorphous silica and largely crystalline hafnia", "design": {"dopant": "C", "codopant": "Ag", "share": 25}, "added_cations_1e14_per_cm2": {"Ag": 1.81, "C": 5.44}, "method": "Learned potentials made this structure. NEP89 quenched the two films, and PET-MAD relaxed them, and then, with every mass set to 25 u, melted the middle of the stack at 5000 K, held it at 3200 K for 4.5 ps, cooled it to 1400 K in 9 ps and then to 100 K, and relaxed it. r²SCAN at 500 eV (PAW, Γ point, dipole correction) then relaxed it for up to 12 steps, towards 0.12 eV/Å. Atoms tagged 0 stayed where the potentials put them, and those tagged 2 moved as one body. The undoped stacks' and crystalline oxides' values were calculated beforehand in the DFT code, with the same PAW files. A threshold shift is the vacuum step of a blank, which is the same stack with a layer of HfO₂, less this stack's. In trials with C alone, no chain of bonds joined the silica to the hafnia in 12 of 16 cells. The shift of such a cell is that of two separate faces with the oxide between them, and not of a bonded gate stack. About half of the carbon was free CO₂.", "check_against_measurements": "This method missed its check: for six elements, differences between mean shifts were 0.32 V off, where 0.25 was allowed and predicting no change gives 0.44. That supports a large change's direction, and not its size. The other quantities are unchecked. No measured shift was compared for Ag. No measured shift was compared for C.", "limits": "There is no silicon channel, gate metal or fixed charge, and the layer was put at the interface by hand. The potentials have no explicit long-range electrostatics. PET-MAD's energies favour large dipoles more than r²SCAN's do, so it probably exaggerates differences between layers. The slab's free faces can set its gap. The melt's height is fixed by an assumed volume for each oxide, which the added thickness mostly repeats.", "note": "This is one small glass. Its step scatters from glass to glass by 0.6 to 1.2 V, depending on the layer, so only the mean of many is a prediction. A state's shares are as the DFT code divides it among the atoms, and another division would give other shares.", "zero_of_the_shifts": "The blank only adds HfO₂ to HfO₂, which should shift nothing, yet its vacuum step lies 0.26 ± 0.05 V from that of the stack with no layer, for an unknown cause. So the zero of these shifts is unsure by about that much, and those from the blank were mostly more negative than the measured ones.", "threshold_shift_of_all_cells_V": {"mean": -0.97, "standard_error": 0.121, "cells": 117, "mean_from_the_stack_with_no_layer": -0.696}, "r2SCAN": {"vacuum_step_hafnia_less_silica_eV": 1.21, "slab_gap_eV": 1.712, "highest_filled_state_shares": {"Si": 0.0, "O": 0.43, "Hf": 0.02, "C": 0.01, "Ag": 0.54}, "lowest_empty_state_shares": {"Si": 0.09, "O": 0.49, "Hf": 0.0, "C": 0.01, "Ag": 0.41}, "threshold_shift_V": -2.457, "largest_force_left_eV_per_angstrom": 1.422, "dopants": {"Ag": {"effective_coordination_number": 3.25, "oxygen_bond_angstrom": 2.333, "share_of_its_oxygens_on_Si": 0.62, "share_of_its_oxygens_on_Hf": 0.12}, "C": {"effective_coordination_number": 2.33, "oxygen_bond_angstrom": 1.201, "share_of_its_oxygens_on_Si": 0.07, "share_of_its_oxygens_on_Hf": 0.29}}, "Si_O_Si_bridges": 48, "oxygens_on_one_Si": 1, "O_O_bonds": 0}, "structure_from_the_learned_potentials": {"cell_angstrom": [10.5, 10.5, 30.0], "elements": "Si O O O O O O Si O Si O O Si O Si Si O O O O O O O Si O Si Si Si O Si O O Si O Si O O O Si Si O O O O O O Si Si O O O O O O Si Si O O O O O Si Si O O O O Si O Si O Si Hf O O Hf O O Hf Hf Hf O O Hf O O Hf O O O O O O Hf Hf O O Hf O O O O O O O O Hf O O Hf O O Hf Hf O O Hf O O O O O O Hf O Hf O O O Hf O O O Hf Hf Hf Hf O O O O O Hf Hf O O O C O O C O O O O Ag C O O C C O O C Ag", "tags": "111010101010111010011001010101100011111010010110000111001101001101000001211112221112221121212212111211121112221221221211222121111212212121212222111111111111111111111", "positions_angstrom": [[7.325, 4.196, 12.043], [2.698, 10.062, 11.367], [0.907, 5.648, 13.143], [4.388, 4.452, 6.181], [2.264, 7.357, 11.57], [7.135, 4.186, 6.114], [1.993, 2.071, 11.866], [8.097, 5.47, 6.489], [6.914, 2.639, 12.244], [2.338, 1.19, 5.925], [6.432, 1.388, 9.935], [5.652, 2.505, 7.558], [5.753, 7.504, 9.707], [7.17, 6.702, 9.834], [10.018, 5.195, 12.381], [0.326, 8.301, 8.55], [8.204, 8.505, 11.88], [5.387, 7.601, 8.158], [7.51, 8.94, 7.092], [6.668, 0.02, 12.303], [3.74, 5.994, 13.028], [2.685, 3.723, 7.893], [7.8, 0.941, 7.682], [1.357, 3.36, 11.112], [9.202, 10.196, 5.536], [6.149, 1.372, 11.571], [0.176, 9.542, 5.868], [2.293, 5.915, 12.28], [9.549, 5.746, 5.788], [3.14, 1.114, 11.211], [9.735, 6.414, 11.354], [5.148, 8.707, 5.896], [6.307, 1.23, 8.33], [0.181, 9.492, 7.482], [1.751, 8.778, 11.054], [6.106, 5.188, 12.344], [9.528, 8.238, 9.517], [4.728, 6.679, 10.653], [7.34, 5.24, 9.202], [5.132, 10.328, 6.153], [9.861, 0.922, 13.272], [1.743, 5.409, 5.953], [5.978, 4.854, 8.395], [2.316, 4.666, 11.195], [0.517, 6.892, 7.76], [3.312, 1.652, 9.668], [5.091, 6.442, 12.243], [0.481, 6.482, 6.186], [0.49, 7.967, 5.4], [2.345, 2.781, 5.468], [3.814, 0.568, 5.608], [6.029, 8.949, 10.378], [1.63, 8.657, 9.441], [10.406, 3.78, 11.642], [2.765, 4.144, 6.323], [6.256, 7.944, 6.828], [7.725, 4.227, 10.415], [5.798, 7.845, 12.738], [8.501, 5.274, 8.065], [4.565, 1.419, 11.878], [6.557, 0.323, 5.49], [7.849, 10.387, 6.421], [6.664, 8.958, 11.888], [0.258, 8.917, 11.694], [1.267, 0.123, 5.296], [1.01, 2.819, 9.577], [5.297, 0.058, 7.778], [2.272, 2.344, 8.638], [1.971, 1.234, 7.509], [5.749, 4.013, 7.004], [7.004, 6.656, 6.209], [9.52, 8.008, 11.129], [10.003, 2.212, 24.269], [4.671, 0.192, 20.274], [7.049, 5.668, 19.005], [0.455, 5.76, 20.582], [9.987, 0.376, 20.313], [3.605, 3.961, 24.696], [2.163, 7.46, 23.174], [4.754, 5.709, 24.262], [3.073, 3.888, 19.204], [4.161, 5.626, 19.07], [4.69, 7.624, 20.563], [10.001, 5.712, 24.278], [6.003, 5.71, 22.677], [6.045, 0.459, 24.643], [0.443, 2.064, 20.626], [4.234, 2.268, 18.951], [8.853, 7.463, 24.704], [7.102, 8.936, 18.928], [8.857, 0.468, 24.704], [1.979, 0.472, 21.091], [8.854, 3.96, 24.699], [4.752, 9.207, 24.268], [0.626, 9.291, 20.613], [0.753, 9.205, 22.692], [1.671, 2.084, 19.099], [0.401, 4.95, 17.447], [3.756, 10.392, 17.382], [0.796, 3.963, 24.642], [7.218, 7.394, 21.053], [4.657, 3.884, 20.788], [9.836, 3.751, 20.52], [3.281, 9.208, 22.88], [9.628, 5.708, 18.976], [1.894, 7.38, 21.064], [3.151, 7.391, 19.313], [8.532, 2.213, 22.88], [0.797, 0.462, 24.642], [7.418, 7.462, 23.171], [9.526, 3.587, 17.6], [3.605, 7.46, 24.695], [10.004, 9.211, 24.28], [5.68, 5.624, 20.551], [8.531, 9.214, 22.893], [3.277, 5.71, 22.879], [8.283, 3.958, 19.178], [0.76, 2.211, 22.687], [7.164, 4.017, 21.053], [7.064, 0.493, 21.12], [0.751, 5.715, 22.691], [3.284, 2.209, 22.886], [6.046, 3.967, 24.643], [5.815, 2.158, 20.438], [3.606, 0.458, 24.699], [6.087, 9.272, 20.567], [9.434, 0.878, 10.994], [6.514, 1.701, 15.635], [1.868, 4.099, 20.926], [7.419, 0.463, 23.176], [4.198, 8.237, 17.75], [8.53, 5.713, 22.89], [6.045, 7.456, 24.638], [8.234, 7.354, 19.198], [7.416, 3.963, 23.171], [3.051, 0.588, 19.167], [4.752, 2.21, 24.275], [9.877, 7.712, 20.406], [6.006, 2.216, 22.692], [7.046, 2.451, 18.96], [0.795, 7.462, 24.652], [6.006, 9.206, 22.686], [2.167, 3.96, 23.17], [2.168, 0.459, 23.172], [2.655, 3.598, 14.43], [8.849, 7.598, 17.185], [2.386, 1.589, 15.554], [2.522, 2.603, 15.019], [2.551, 6.576, 15.998], [2.112, 4.029, 17.421], [9.188, 7.041, 16.069], [8.528, 7.252, 15.022], [8.57, 4.714, 12.962], [10.244, 6.271, 16.028], [2.113, 8.329, 14.547], [6.731, 8.237, 15.642], [2.335, 7.458, 15.278], [4.954, 9.27, 15.923], [5.791, 3.787, 16.346], [9.651, 0.895, 12.144], [6.157, 2.736, 16.013], [1.998, 9.203, 19.131], [1.582, 6.003, 18.941], [4.32, 9.297, 17.002], [9.156, 2.502, 9.184]]}, "structure_after_r2SCAN": {"cell_angstrom": [10.5, 10.5, 30.0], "elements": "Si O O O O O O Si O Si O O Si O Si Si O O O O O O O Si O Si Si Si O Si O O Si O Si O O O Si Si O O O O O O Si Si O O O O O O Si Si O O O O O Si Si O O O O Si O Si O Si Hf O O Hf O O Hf Hf Hf O O Hf O O Hf O O O O O O Hf Hf O O Hf O O O O O O O O Hf O O Hf O O Hf Hf O O Hf O O O O O O Hf O Hf O O O Hf O O O Hf Hf Hf Hf O O O O O Hf Hf O O O C O O C O O O O Ag C O O C C O O C Ag", "tags": "111010101010111010011001010101100011111010010110000111001101001101000001211112221112221121212212111211121112221221221211222121111212212121212222111111111111111111111", "positions_angstrom": [[7.338, 4.178, 12.054], [2.727, 10.064, 11.337], [1.079, 5.669, 13.083], [4.388, 4.452, 6.181], [2.322, 7.337, 11.418], [7.135, 4.186, 6.114], [1.952, 2.062, 11.85], [8.097, 5.47, 6.489], [6.878, 2.637, 12.233], [2.338, 1.19, 5.925], [6.444, 1.405, 9.928], [5.652, 2.505, 7.558], [5.786, 7.523, 9.706], [7.202, 6.721, 9.803], [10.029, 5.311, 12.642], [0.326, 8.301, 8.55], [8.245, 8.616, 11.862], [5.387, 7.601, 8.158], [7.51, 8.94, 7.092], [6.613, 0.037, 12.3], [3.794, 6.045, 12.972], [2.685, 3.723, 7.893], [7.8, 0.941, 7.682], [1.364, 3.414, 11.145], [9.202, 10.196, 5.536], [6.121, 1.382, 11.568], [0.176, 9.542, 5.868], [2.386, 5.917, 12.183], [9.549, 5.746, 5.788], [3.115, 1.128, 11.206], [9.703, 6.448, 11.502], [5.148, 8.707, 5.896], [6.307, 1.23, 8.33], [0.181, 9.492, 7.482], [1.79, 8.781, 11.022], [6.128, 5.185, 12.293], [9.565, 8.2, 9.55], [4.772, 6.674, 10.62], [7.345, 5.245, 9.204], [5.132, 10.328, 6.153], [10.008, 0.767, 13.813], [1.743, 5.409, 5.953], [5.978, 4.854, 8.395], [2.426, 4.635, 11.135], [0.517, 6.892, 7.76], [3.305, 1.638, 9.65], [5.152, 6.453, 12.215], [0.481, 6.482, 6.186], [0.49, 7.967, 5.4], [2.345, 2.781, 5.468], [3.814, 0.568, 5.608], [6.072, 8.971, 10.351], [1.631, 8.714, 9.402], [10.47, 3.899, 11.734], [2.765, 4.144, 6.323], [6.256, 7.944, 6.828], [7.706, 4.224, 10.403], [5.857, 7.843, 12.68], [8.501, 5.274, 8.065], [4.542, 1.454, 11.844], [6.557, 0.323, 5.49], [7.849, 10.387, 6.421], [6.688, 8.989, 11.882], [0.319, 8.924, 11.692], [1.267, 0.123, 5.296], [1.03, 2.845, 9.594], [5.297, 0.058, 7.778], [2.272, 2.344, 8.638], [1.971, 1.234, 7.509], [5.749, 4.013, 7.004], [7.004, 6.656, 6.209], [9.556, 8.017, 11.185], [11.113, 1.906, 23.662], [5.793, -0.153, 19.596], [8.133, 5.336, 18.388], [1.561, 5.458, 20.004], [11.1, 0.102, 19.695], [4.715, 3.655, 24.089], [3.273, 7.154, 22.567], [5.864, 5.403, 23.655], [4.2, 3.588, 18.634], [5.262, 5.35, 18.463], [5.796, 7.307, 19.99], [11.111, 5.405, 23.671], [7.113, 5.404, 22.07], [7.155, 0.153, 24.036], [1.564, 1.777, 20.033], [5.353, 1.949, 18.349], [9.964, 7.156, 24.098], [8.19, 8.553, 18.244], [9.967, 0.162, 24.097], [3.095, 0.174, 20.463], [9.964, 3.654, 24.092], [5.862, 8.901, 23.661], [1.714, 9.011, 20.023], [1.863, 8.899, 22.086], [2.802, 1.823, 18.505], [1.502, 4.58, 16.903], [4.658, 10.156, 16.649], [1.906, 3.657, 24.035], [8.354, 7.074, 20.406], [5.762, 3.581, 20.16], [10.953, 3.46, 19.937], [4.391, 8.902, 22.273], [10.709, 5.391, 18.377], [2.998, 7.079, 20.451], [4.249, 7.111, 18.751], [9.642, 1.907, 22.273], [1.907, 0.155, 24.036], [8.528, 7.156, 22.564], [10.687, 3.188, 17.09], [4.715, 7.153, 24.088], [11.114, 8.905, 23.673], [6.773, 5.32, 19.954], [9.641, 8.908, 22.286], [4.387, 5.404, 22.272], [9.371, 3.638, 18.61], [1.87, 1.904, 22.08], [8.275, 3.707, 20.435], [8.168, 0.165, 20.488], [1.861, 5.408, 22.084], [4.394, 1.902, 22.279], [7.156, 3.66, 24.036], [6.928, 1.825, 19.835], [4.716, 0.152, 24.092], [7.214, 8.96, 19.945], [9.449, 0.933, 11.57], [7.876, 0.713, 15.478], [2.98, 3.802, 20.329], [8.529, 0.157, 22.569], [5.382, 8.144, 17.34], [9.64, 5.407, 22.283], [7.155, 7.15, 24.032], [9.328, 7.002, 18.599], [8.526, 3.657, 22.564], [4.14, 0.277, 18.554], [5.862, 1.904, 23.668], [10.996, 7.427, 19.74], [7.116, 1.91, 22.085], [8.16, 2.122, 18.357], [1.905, 7.156, 24.045], [7.116, 8.9, 22.079], [3.277, 3.653, 22.563], [3.278, 0.153, 22.565], [3.395, 3.369, 14.037], [9.617, 7.02, 16.257], [2.86, 1.394, 15.14], [3.131, 2.402, 14.636], [3.075, 7.314, 15.829], [3.257, 3.771, 16.788], [10.08, 6.368, 15.279], [9.475, 6.38, 14.15], [8.567, 4.594, 12.964], [11.156, 5.701, 15.396], [2.423, 8.79, 14.155], [7.685, 8.018, 15.603], [2.759, 8.068, 15.006], [5.795, 8.876, 15.257], [7.266, 2.951, 15.691], [9.742, 0.846, 12.701], [7.57, 1.826, 15.617], [3.064, 8.899, 18.53], [2.684, 5.664, 18.358], [5.275, 9.064, 16.402], [9.154, 2.475, 9.759]]}, "run_times": ["melt and quench of 2 cells with the learned potential PET-MAD, 64 runs (165 atoms): 2,186 to 5,695 s each on 4 vCPUs (AMD EPYC, Intel Xeon).", "r²SCAN relaxation, 126 runs (165 atoms): 220 to 1,682 s each on 16 vCPUs (AMD EPYC, Intel Xeon).", "HSE06 single point, 4 runs (165 atoms): 579 to 944 s each on 16 vCPUs (AMD EPYC, Intel Xeon)."]}